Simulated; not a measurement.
{"formula": "CaBi2SnO8", "space_group": "Cmmm", "property": "Bader charges", "method": {"name": "r²SCAN, with Bader's analysis of the density", "program": "our DFT code", "known_error": "In our tests on over 100 crystals, our DFT code's and VASP's mean charges of an element differed by 0.01 e in the median, and by about 0.3 e at most, in perchlorates, where our DFT code's match a calculation with all the electrons."}, "notes": ["Sites are numbered by element in the order of the structure's list, and are given only where an element's atoms differ by 0.05 e or more.", "A Bader charge is not an oxidation state: in a salt it's usually smaller, and in an alloy it also counts how the atoms share the space.", "Our own script averages the atoms' charges, and gives any maximum of the density on a bond between two like atoms of a non-metal or metalloid to those atoms.", "The values leave out spin–orbit coupling.", "The remaining notes are on the crystal's structure and ground state.", "The ground state's two gaps alone don't show whether spin–orbit coupling has inverted the bands.", "The gap of an oxide of Zn, Cd, In or tetravalent Sn in r²SCAN is often half the real one."], "values": {"mean_charges_e": {"Ca": 1.61, "Bi": 2.62, "Sn": 2.61, "O": -1.18}, "charges_of_unlike_sites_e": {"O1": -1.15, "O2": -1.17, "O3": -1.21}, "mean_basin_volumes_Å3": {"Ca": 11.1, "Bi": 13.1, "Sn": 10.1, "O": 14.4}}, "structure": {"cell": {"a": 6.79, "b": 7.122, "c": 6.729}, "sites": [["Ca", "2a", 0, 0, 0], ["Bi", "4l", 0, 0.5, 0.2515], ["Sn", "2d", 0, 0, 0.5], ["O", "4i", 0, 0.3181, 0], ["O", "4j", 0, 0.3016, 0.5], ["O", "8o", 0.1976, 0, 0.2716]], "relaxed_in": "r²SCAN", "starting_structure": "a calculated one from the Alexandria database"}, "ground_state": {"method": "r²SCAN", "program": "our DFT code", "energy_above_hull_meV_per_atom": 71, "magnetic_order": "none"}, "run_times": {"this_property": ["Our DFT code, r²SCAN single point with Bader charges (12 atoms, 576 k-points): 10 s on 16 vCPUs (AMD EPYC)."]}}